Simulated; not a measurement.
{"material": "amorphous Sb₂₄Ge₂₀Se₃₀Te₂₆", "family": "selector and phase-change alloys", "design": {"base": "Ge", "second": "Se", "second_percent": 30, "third": "Sb", "third_percent": 24, "fourth": "Te", "fourth_percent": 26}, "nominal_atomic_percent": {"Ge": 20.0, "Sb": 24.0, "Se": 30.0, "Te": 26.0}, "method": "One cell of this glass, which learned potentials quenched from the melt and DFT then relaxed. One cell's values scatter about the glass's. The melts were cooled under a load, which was chosen to bring six trial glasses near their measured densities. So fast a quench leaves more disorder than a real glass has, and the composition may really crystallise or unmix. VASP then calculated the cells in r²SCAN+rVV10 at one k-point, without spin. A cell counts as relaxed if no force is over 0.15 eV/Å. A learned potential proposes how the ions follow a strain or a field, and directions in which it slides are pinned. That can leave one cell's modulus a fifth too high. The moduli are Voigt's averages, an upper bound. Neighbours are counted within 0.4 Å of the sum of their covalent radii but not across four-membered rings, and their means are over the atoms. The mean bond length averages each kind of bond's median. The formation energy is from the elements' crystals and molecules, whose runs had their own cutoff and k-meshes, with no correction. The electrons' responses are plain r²SCAN's. The spectrum is of independent electrons on a finer mesh, with the empty bands raised by HSE06's shift. Tauc's line is fitted where α is 100,000 to 400,000 per cm. The index is at 1550 nm, from that spectrum alone. The index leaves out the defects' absorption, below the Tauc gap or under 0.25 eV in r²SCAN. A nearly gapless cell's index can be a fifth from the others'.", "check_against_measurements": {"summary": "Against measurements on chalcogenide films and glasses, this method's mean error, and its root-mean-square error in a change, were: density 3% low and 4% (32 cases, and 1 with no value); Young's modulus 14% low and 20% (32 cases); index 7% high and 11% (18 cases); dielectric constant κ 4% high and 24% (8 cases, and 2 with no value); Tauc gap 22% low and 29% (27 cases). Over amorphous materials of all sorts, they were 1% high and 2% for 50 bond lengths, and 1% high and 13% for 53 coordination numbers. Between like materials the Tauc gap did no better than predicting no change. There were too few cases to judge dielectric constant κ. No formation energy or thermal conductivity was compared.", "properties": {"density": {"bar": "met", "least_change_taken_as_resolved": "10%"}, "Young's modulus": {"bar": "missed, with an error in a change of 20%, against a bar of 13% and 44% for predicting no change", "least_change_taken_as_resolved": "22%"}, "refractive index": {"bar": "missed, with an error in a change of 11%, against a bar of 3.5% and 22% for predicting no change", "least_change_taken_as_resolved": "13%"}, "mean bond length": {"bar": "missed, with an error in a change of 2.7% among films, against a bar of 2% and 22% for predicting no change", "least_change_taken_as_resolved": "4%"}, "mean coordination number": {"bar": "missed, with an error in a change of 13% (15% among films), against a bar of 10% and 69% for predicting no change", "least_change_taken_as_resolved": "17%"}}, "failed": {"Tauc gap, between like materials": "an error in a change of 29%, against a bar of 9% and 24% for predicting no change"}}, "atoms_in_the_cell": {"Ge": 20, "Sb": 24, "Se": 30, "Te": 26}, "density_g_per_cm3": 5.24, "youngs_modulus_gpa": 19.7, "mean_coordination": 2.68, "mean_bond_length_angstrom": 2.651, "formation_energy_ev_per_atom": -0.074, "refractive_index": 3.718, "tauc_gap_ev": 0.901, "bulk_modulus_gpa": 16.93, "shear_modulus_gpa": 7.542, "hse06_gap_between_levels_at_gamma_ev": 0.964, "failures": ["It gave no response to a field. Its Born charges missed their sum rule by over 0.1 e an atom, as a stalled run's can, and it is left out."], "structure_from_the_learned_potential": {"cubic_cell_side_angstrom": 14.631, "positions_angstrom": {"Ge": [[13.782, 4.663, 3.433], [10.766, 9.001, 1.636], [0.88, 7.61, 1.853], [2.541, 13.017, 1.975], [1.023, 8.492, 10.495], [11.027, 4.516, 6.325], [5.927, 0.443, 2.653], [11.023, 3.791, 12.024], [7.52, 3.919, 10.896], [7.99, 10.122, 3.931], [13.845, 11.775, 2.238], [14.099, 9.193, 7.706], [10.741, 6.363, 7.929], [3.693, 11.885, 10.212], [8.34, 9.361, 12.959], [12.285, 6.623, 9.928], [2.687, 5.255, 4.01], [0.821, 10.084, 1.215], [14.299, 0.262, 12.008], [3.521, 10.204, 8.198]], "Sb": [[13.12, 1.435, 6.368], [4.686, 6.331, 6.44], [4.362, 8.23, 12.534], [11.954, 11.271, 4.035], [10.556, 7.724, 12.981], [11.008, 1.623, 10.389], [6.021, 11.93, 6.271], [4.017, 3.201, 12.093], [0.744, 10.729, 13.23], [1.594, 10.893, 5.028], [9.666, 2.421, 4.061], [3.696, 1.836, 0.078], [8.742, 12.025, 12.52], [1.74, 4.524, 0.096], [7.139, 4.089, 8.257], [11.598, 12.107, 11.907], [6.782, 13.313, 0.871], [7.931, 2.226, 14.153], [14.487, 0.515, 1.156], [0.63, 14.208, 8.602], [7.909, 11.349, 9.856], [7.328, 6.887, 1.776], [9.954, 9.581, 7.993], [4.836, 2.356, 5.806]], "Se": [[5.38, 5.844, 8.907], [9.854, 6.841, 1.116], [11.519, 8.794, 10.654], [8.88, 11.11, 5.914], [0.673, 13.271, 3.463], [12.237, 8.725, 3.434], [5.935, 11.247, 3.714], [3.741, 14.451, 3.411], [14.555, 6.837, 9.098], [3.058, 10.684, 1.946], [5.67, 1.966, 8.236], [9.464, 5.312, 11.031], [11.906, 9.613, 14.292], [10.45, 5.035, 4.112], [5.754, 9.594, 7.396], [8.592, 7.347, 8.165], [11.695, 0.113, 12.429], [12.976, 5.12, 11.666], [0.587, 6.774, 4.149], [1.77, 13.719, 14.474], [7.728, 7.785, 4.175], [3.305, 8.045, 10.011], [0.596, 8.159, 12.767], [11.698, 8.083, 6.585], [2.184, 5.011, 12.164], [12.81, 13.171, 0.578], [9.882, 2.441, 6.695], [9.288, 10.833, 2.026], [3.19, 12.317, 6.527], [5.868, 12.932, 9.73]], "Te": [[1.274, 0.938, 6.21], [11.701, 12.479, 9.103], [8.264, 1.383, 11.361], [1.355, 3.076, 3.095], [13.736, 11.711, 6.234], [13.614, 4.216, 6.491], [14.229, 2.377, 13.679], [7.148, 0.469, 4.919], [10.478, 3.53, 14.561], [9.244, 13.612, 8.598], [5.502, 0.02, 13.371], [6.508, 4.536, 5.106], [12.202, 1.083, 3.698], [9.198, 0.112, 0.903], [2.645, 4.41, 6.678], [6.747, 8.627, 11.009], [3.264, 6.876, 1.104], [13.891, 5.933, 0.628], [6.49, 9.131, 0.261], [14.254, 1.91, 9.864], [2.852, 14.418, 10.301], [5.653, 2.95, 1.834], [3.655, 11.035, 12.869], [2.0, 8.548, 6.701], [0.408, 10.899, 9.772], [6.13, 4.904, 12.886]]}}, "structure_relaxed_by_dft": {"cubic_cell_side_angstrom": 14.719, "positions_angstrom": {"Ge": [[13.825, 4.494, 3.248], [10.761, 9.199, 1.83], [0.734, 7.721, 1.837], [2.657, 12.974, 2.051], [1.061, 8.57, 10.552], [10.394, 4.417, 5.679], [5.901, 0.539, 2.611], [11.134, 3.791, 12.067], [7.603, 3.883, 10.871], [7.998, 10.2, 4.063], [14.009, 11.943, 2.197], [13.983, 9.033, 7.773], [10.69, 5.853, 8.002], [4.037, 12.119, 10.188], [8.491, 9.311, 13.087], [12.227, 6.627, 10.03], [2.44, 5.721, 4.242], [0.829, 10.187, 1.159], [14.44, 0.274, 12.049], [3.306, 10.285, 8.397]], "Sb": [[13.225, 1.517, 6.237], [4.62, 6.583, 6.762], [4.473, 8.273, 12.539], [12.013, 11.818, 3.987], [10.753, 7.739, 13.213], [11.143, 1.596, 10.43], [5.761, 12.054, 6.416], [3.96, 3.361, 12.095], [1.002, 10.965, 13.199], [1.477, 10.881, 5.087], [9.682, 1.326, 4.114], [3.649, 1.967, 0.007], [8.924, 11.952, 12.564], [1.796, 4.712, 0.106], [7.156, 4.021, 8.179], [11.787, 12.234, 12.17], [6.673, 13.487, 0.759], [8.148, 2.28, 14.314], [0.222, 0.598, 1.23], [0.819, 14.397, 8.65], [8.148, 11.403, 9.816], [7.472, 6.877, 1.913], [10.341, 9.34, 7.699], [4.33, 2.684, 5.94]], "Se": [[5.597, 5.867, 9.078], [10.04, 6.942, 1.466], [11.57, 8.81, 10.961], [9.091, 11.051, 5.98], [0.755, 13.374, 3.464], [12.097, 9.202, 3.737], [5.938, 11.348, 3.856], [3.83, 14.455, 3.477], [14.586, 6.924, 9.237], [3.058, 10.621, 2.067], [5.398, 2.11, 8.273], [9.513, 5.322, 11.137], [11.981, 9.688, 14.575], [9.659, 3.761, 3.308], [5.696, 9.806, 7.619], [8.743, 7.414, 8.116], [11.81, 0.187, 12.545], [13.047, 5.177, 11.799], [0.094, 6.805, 4.029], [2.113, 13.681, 14.599], [7.649, 7.865, 4.298], [3.363, 8.09, 10.031], [0.733, 8.375, 12.863], [11.976, 7.556, 6.576], [2.25, 5.252, 12.256], [13.189, 13.473, 0.509], [10.032, 2.155, 6.632], [9.16, 10.934, 2.065], [3.088, 12.454, 6.569], [6.222, 13.149, 10.045]], "Te": [[1.378, 1.083, 6.245], [12.029, 12.421, 9.375], [8.408, 1.406, 11.461], [1.598, 3.341, 3.213], [13.709, 11.824, 6.248], [13.249, 4.339, 6.074], [14.51, 2.353, 13.778], [6.907, 0.741, 4.951], [10.732, 3.522, 14.627], [9.644, 13.648, 8.725], [5.532, 0.266, 13.356], [6.196, 4.79, 5.222], [12.713, 0.941, 3.551], [9.226, 14.681, 0.843], [2.454, 4.711, 6.935], [6.91, 8.623, 11.087], [3.197, 6.987, 1.267], [14.018, 6.088, 0.395], [6.61, 9.066, 0.273], [14.424, 1.958, 9.931], [2.978, 14.577, 10.489], [5.623, 3.025, 1.746], [3.907, 11.102, 12.837], [1.649, 8.492, 6.569], [0.476, 10.967, 9.806], [6.247, 4.801, 12.941]]}}, "run_times": ["melt and quench on a learned NEP in LAMMPS, and an anneal on PET-MAD-S 1.6, 6 runs (100 atoms): 1,027 to 1,486 s each on 4 vCPUs (AMD EPYC).", "r²SCAN+rVV10 relaxation in VASP, 6 runs (100 atoms): 648 to 1,396 s each on 16 vCPUs (AMD EPYC, Intel Xeon).", "r²SCAN response to a field in VASP, 3 runs (100 atoms): 1,289 to 8,052 s each on 16 vCPUs (AMD EPYC, Intel Xeon).", "r²SCAN+rVV10 elastic constants in VASP, 6 runs (100 atoms): 562 to 1,783 s each on 16 vCPUs (AMD EPYC, Intel Xeon).", "HSE06 levels in VASP, 4 runs (100 atoms): 126 to 1,272 s each on 16 vCPUs (AMD EPYC, Intel Xeon).", "r²SCAN optical spectrum in VASP, 4 runs (100 atoms): 570 to 1,769 s each on 16 vCPUs (AMD EPYC, Intel Xeon).", "r²SCAN+rVV10 force constants in VASP, 2 runs (100 atoms): 463 to 729 s each on 16 vCPUs (AMD EPYC, Intel Xeon).", "r²SCAN response to a field in VASP, with no result: 6,880 s on 16 vCPUs (AMD EPYC)."]}